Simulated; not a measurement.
{"formula": "Y4ScIr5", "space_group": "P4/mmm", "property": "plasma frequency and Fermi velocity", "method": {"name": "r²SCAN", "program": "The DFT code and BoltzTraP2 26.3.1", "known_error": "In our tests on 28 metals, its plasma frequencies missed the measured ones by 13% in the median and were mostly too high, most of all in the magnets Fe and FeSn, at 1.7 and 2.6 times the measured."}, "notes": ["BoltzTraP2 interpolated the bands from 304 irreducible k-points. The sums over the Fermi surface are at 300 K, without spin–orbit coupling. The plasma frequency is Drude's, unscreened. All electrons are taken to have one mean free path λ, which isn't calculated. Correlations that make electrons heavier are left out."], "structure": {"cell": {"a": 3.324, "c": 17.401}, "sites": [["Y", "2g", 0, 0, 0.1937], ["Y", "2g", 0, 0, 0.3979], ["Sc", "1a", 0, 0, 0], ["Ir", "1d", 0.5, 0.5, 0.5], ["Ir", "2h", 0.5, 0.5, 0.0888], ["Ir", "2h", 0.5, 0.5, 0.2951]], "relaxed_in": "r²SCAN", "starting_structure": "a calculated one from the Alexandria database"}, "values": {"plasma_frequency_eV": 5.18, "rms_fermi_velocity_1e5_m_per_s": 8.5, "resistivity_times_mean_free_path_1e-16_ohm_m2": 16.4, "lowest_plasma_frequency_eV": 4.61, "highest_plasma_frequency_eV": 6.17, "resistivity_times_mean_free_path_along_best_axis_1e-16_ohm_m2": 11.3, "resistivity_times_mean_free_path_along_worst_axis_1e-16_ohm_m2": 21.2}, "ground_state": {"method": "r²SCAN", "program": "dft", "energy_above_hull_meV_per_atom": 18, "magnetic_order": "none"}, "notes_on_the_results": {"notes": ["The plasma frequency is 4.61 eV in the ab plane and 6.17 along c, with a root mean square of 5.18. On their own k-mesh, these sums have 0.27 states per eV and atom at the Fermi level.", "The resistivity times λ is 21.2 × 10⁻¹⁶ Ω m² in the ab plane and 11.3 along c, with a harmonic mean of 16.4."]}, "run_times": {"this_property": ["r²SCAN single point with band energies (10 atoms, 288 k-points, bands at 56 k-points): 26 s on 4 vCPUs (AMD EPYC).", "r²SCAN single point with band energies, 4 runs (10 atoms, 288 k-points): from 9 s (bands at 128 k-points) to 21 s (bands at 320 k-points) on 16 vCPUs (AMD EPYC), summing to 63 s.", "BoltzTraP2, band interpolation and Boltzmann transport, 3 runs (10 atoms, 14 bands): from 15 s (56 irreducible k-points) to 19 s (304 irreducible k-points) on 4 vCPUs (AMD EPYC), summing to 50 s.", "Together these used 22 vCPU-minutes."]}}